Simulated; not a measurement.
{"formula": "Ag2FeF6", "space_group": "C2/m", "property": "lattice thermal conductivity", "of": {"temperature_K": 300}, "method": {"name": "harmonic phonons by finite displacements in r²SCAN+U", "program": "Our DFT code for the forces and phonopy 4.13 for the interpolation, with our own scripts for the force constants and sums", "known_error": "In our tests of r²SCAN, 11 of 136 crystals with a measured structure had an imaginary mode, and in 7 crystals whose lowest mode was at 20i to 73i cm⁻¹, VASP's lay within 9 cm⁻¹ of it."}, "notes": ["The electrons are smeared by 0.15 eV, which weakens any anomaly that comes from the Fermi surface.", "r²SCAN can invent an imaginary mode in a magnetic metal: in our test it gave a stable ferromagnet (hcp Co) a large one, in two programs.", "The k-points can move a metal's low modes far: in our tests a denser mesh raised one by half in one metal, and made a large imaginary one real in another.", "Wavevectors q are in the reciprocal axes of the conventional cell. After ≡ comes the shortest equivalent one.", "The remaining notes are on the crystal's structure and ground state.", "r²SCAN+U can choose the wrong magnetic order, or give one to a crystal that really has none."], "caution": "The crystal's structure or ground state is in some doubt; see the notes after the results.", "values": {"conductivity_W_per_m_K": null}, "structure": {"cell": {"a": 5.479, "b": 9.457, "c": 4.752, "beta": 94.23}, "sites": [["Ag", "4g", 0, 0.3438, 0], ["Fe", "2c", 0, 0, 0.5], ["F", "4i", 0.2789, 0, 0.2832], ["F", "8j", 0.1554, 0.1467, 0.7389]], "relaxed_in": "r²SCAN+U (U = 2.5 eV on Fe)", "starting_structure": "a calculated one, made by putting other elements into a structure from the Materials Project or the Crystallography Open Database and relaxing it with the learned potential PET-OMat"}, "ground_state": {"method": "r²SCAN+U", "program": "our DFT code", "energy_above_hull_meV_per_atom": 39, "magnetic_order": "ferrimagnetic"}, "notes_on_the_results": {"notes": ["No conductivity was calculated, since the Boltzmann equation needs every phonon to be real.", "There are imaginary modes at 2 of the 6 wavevectors that were calculated. The lowest calculated mode is 57i cm⁻¹ at the zone-boundary point q = (1, 0, 0) ≡ (0, 1, 0). It has 68% of its kinetic energy on F and 32% on Ag. F moves furthest. So the crystal, as calculated, would distort at 0 K, unless zero-point motion prevents it. Heat can make such a structure stable, which harmonic phonons can't show.", "The remaining notes are on the crystal's structure and ground state.", "Another structure of this formula, one from OQMD in space group P4_2/mnm, lies 15 meV per atom below the crystal.", "The crystal comes out as a metal with its U, which suits insulators: a U favours moments, and an order of charges or orbitals that would open a gap can be missed."]}, "run_times": {"this_property": ["Our DFT code, r²SCAN+U single point, 122 runs (spin-polarised): from 22 s (9 atoms, 512 k-points) to 2.2 min (18 atoms, 540 k-points) on 16 vCPUs (AMD EPYC), summing to 2.3 h.", "phonopy, phonon spectrum and thermal properties from given force constants (9 atoms): 2 s on 4 vCPUs (Intel Xeon).", "phonopy, phonon density of states from given force constants (9 atoms): 2 s on 4 vCPUs (Intel Xeon).", "Together these used 37 vCPU-hours."]}}